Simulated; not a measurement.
{"formula": "CsNbB2O6", "space_group": "Pmn2_1", "property": "relaxed structure and ground state", "method": {"name": "MS2", "program": "VASP 6.6.1", "in_general": "The crystal is relaxed with density functional theory in VASP, a plane-wave PAW code, using MS2, a meta-GGA functional, with spin. DFT starts from a learned potential's guess (PET-MAD or PET-OMat) where that lies near the starting structure, and from the starting structure too where the guess goes far. A few collinear magnetic orders are tried wherever a moment survives, and the relaxation keeps the starting symmetry unless such an order lowers it. All this is at 0 K, for perfectly ordered crystals, without zero-point energy, spin–orbit coupling, a Hubbard U or long-range dispersion forces. VASP gives the energies, forces and stresses, and our own optimiser moves the atoms and the cell, with the stress corrected for the finite cutoff. In our tests, runs on one structure settled in states up to 0.17 eV per atom apart, and volumes were up to 8% too small."}, "structure": {"cell": {"a": 7.571, "b": 4.009, "c": 9.763}, "sites": [["Cs", "2a", 0, 0.0287, 0], ["Nb", "2a", 0, 0.3895, 0.3878], ["B", "4b", 0.1626, 0.5096, 0.6766], ["O", "2a", 0, 0.5313, 0.7434], ["O", "2a", 0, 0.942, 0.3868], ["O", "4b", 0.1764, 0.4445, 0.5414], ["O", "4b", 0.1913, 0.4395, 0.2538]], "relaxed_in": "MS2", "starting_structure": "a measured one from the Crystallography Open Database", "before_relaxation": {"space_group": "Pmn2_1", "cell": {"a": 7.527, "b": 3.988, "c": 9.717}, "sites": [["Cs", "2a", 0, 0.073, 0], ["Nb", "2a", 0, 0.3852, 0.3913], ["B", "4b", 0.1633, 0.509, 0.6784], ["O", "2a", 0, 0.535, 0.7453], ["O", "2a", 0, 0.94, 0.3904], ["O", "4b", 0.1782, 0.446, 0.5432], ["O", "4b", 0.1902, 0.437, 0.2677]]}}, "values": {"volume_Å3_per_atom": 14.82, "density_g_per_cm3": 3.85, "formation_energy_eV_per_atom": -2.566, "band_gap_eV": 3.64, "least_direct_gap_eV": 3.84, "magnetic_order": "none"}, "measured": ["Measured at an unlisted temperature: a = 7.527 Å, b = 3.988 Å and c = 9.717 Å (Akella and Keszler, Journal of Solid State Chemistry, 1995; COD 1510644). The relaxed volume is 1.6% larger. In the measured cell, the relaxed fractional coordinates put every atom within 0.19 Å of its measured place."], "notes_on_the_results": {"notes": ["Relaxed CsNbB₂O₆: space group Pmn2_1, 20 atoms in the primitive cell, 14.82 Å³ per atom, 3.85 g/cm³", "Neighbours: Cs has 8 O at 3.12 to 3.31 Å [3 more O at 3.72 to 3.79 Å]. Nb has 6 O at 1.79 to 2.22 Å [NbO₆ octahedron, uneven bonds, angles 83 to 96°]. B has 3 O (2 at 1.35 and 1 at 1.40 Å). O1 has 2 B at 1.40 Å (124° apart) and 2 Cs at 3.20 and 3.22 Å. O2 has 2 Nb at 1.79 and 2.22 Å (179° apart). O3 has 1 B at 1.35 Å, 1 Nb at 2.02 Å (B–O–Nb 134°) and 2 Cs at 3.12 and 3.26 Å. O4 has 1 B at 1.35 Å, 1 Nb at 1.96 Å (B–O–Nb 172°) and 1 Cs at 3.31 Å. The shortest Cs–B distance is 3.60 Å.", "DFT ends in this structure both from the starting structure and from a learned potential's guess.", "Formation energy: −2.566 eV per atom, from bcc Cs (space group Im-3m), bcc Nb (space group Im-3m), α-rhombohedral B (space group R-3m) and O₂ molecules.", "Magnetism: no moments survive from a start with parallel spins.", "Band gap (MS2): 3.64 eV, indirect, from the zone-boundary point k = (0, 0.5, 0) to Γ. The least direct gap is 3.84 eV, at Γ. Here k is in the reciprocal axes of the conventional cell."]}, "run_times": {"this_calculation": ["VASP, MS2 single point, 3 runs (20 atoms): from 3.8 min (16 k-points, spin-polarised, light settings) to 5.4 min (72 k-points) on 4 vCPUs (AMD EPYC), summing to 13 min.", "The learned potential PET-OMat, finite-difference Hessian to precondition DFT's relaxation, 2 runs (20 atoms): 9 to 10 s each on 4 vCPUs (AMD EPYC).", "VASP, MS2 relaxation, 2 runs (20 atoms): 9.8 min (16 k-points, 5 steps) and 11 min (12 k-points, 6 steps) on 4 vCPUs (AMD EPYC).", "VASP, MS2 single point with band energies (20 atoms, 36 k-points, bands at 103 k-points): 11 min on 16 vCPUs (AMD EPYC).", "Together these used 5.1 vCPU-hours."]}}